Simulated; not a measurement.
{"formula": "Hf2PdZn", "space_group": "P4/mmm", "property": "relaxed structure and formation energy", "method": {"name": "r²SCAN", "program": "dft", "known_error": "On alloys and other crystals with few anions or none in our tests, it missed measured formation enthalpies by 0.05 eV per atom and volumes by 1.5% on average. Its competing phases and elements may have used any of our builds. Put on one zero, their energies agreed within 0.13 meV per atom in nine of ten, but about one magnetic run in fifty ended in another state."}, "notes": ["A learned potential took the relaxation's first steps, and DFT finished it. No distortion of lower symmetry was looked for, except any that an order of spins or orbitals brings, so the crystal may be unstable against one.", "The values with spin–orbit coupling rest on a further run, with no atom moved. All the others leave it out.", "The hull is built from a list of measured and predicted phases of these elements, in the same method. Most of those were relaxed by a learned potential and then loosely by DFT, which in a few left the potential's cell as it was.", "In our tests the cohesive energies of 22 transition metals missed by 0.4 eV per atom on average, and a compound carries its elements' errors in proportion.", "The states at the Fermi level are averaged over about 0.1 eV.", "The formation energy is relative to hcp Hf, fcc Pd (ferromagnetic in r²SCAN, unlike the real metal; the moments lower that metal by about 10 meV per Pd atom) and hcp Zn.", "Our list of phases has no other structure of this formula, so none was compared."], "structure": {"cell": {"a": 3.351, "c": 6.366}, "sites": [["Hf", "2g", 0, 0, 0.2513], ["Pd", "1c", 0.5, 0.5, 0], ["Zn", "1d", 0.5, 0.5, 0.5]], "relaxed_in": "r²SCAN", "before_relaxation": {"source": "a calculated one from the Alexandria database", "space_group": "P4/mmm", "cell": {"a": 3.375, "c": 6.382}, "sites": [["Hf", "2g", 0, 0, 0.2507], ["Pd", "1c", 0.5, 0.5, 0], ["Zn", "1d", 0.5, 0.5, 0.5]]}}, "values": {"formation_energy_eV_per_atom": -0.404, "energy_above_hull_meV_per_atom": 72, "cohesive_energy_eV_per_atom": 4.98, "band_gap_eV": 0.0, "states_at_fermi_level_per_eV_per_atom": 0.77, "unenhanced_sommerfeld_coefficient_mJ_per_K2_per_mol_of_atoms": 1.82, "density_g_per_cm3": 12.28, "volume_Å3_per_atom": 17.87, "magnetic_order": "none", "formation_energy_with_spin_orbit_eV_per_atom": -0.405, "band_gap_with_spin_orbit_eV": 0.0, "states_at_fermi_level_with_spin_orbit_per_eV_per_atom": 0.8, "dimensions_of_bonding": 3, "is_polar": false, "nearest_neighbours_Å": {"Hf–Zn": 2.85, "Hf–Pd": 2.86}, "neighbours": {"Hf": "4 Zn at 2.85 Å, 4 Pd at 2.86 Å and 6 Hf (1 at 3.17, 1 at 3.20 and 4 at 3.35 Å)", "Pd": "8 Hf at 2.86 Å, 2 Zn at 3.18 Å and 4 Pd at 3.35 Å", "Zn": "8 Hf at 2.85 Å and 2 Pd at 3.18 Å"}, "shortest_distances_of_other_pairs_Å": {"Zn–Zn": 3.35}, "lowest_mixture_of_other_formulas": [{"formula": "Hf8Pd3Zn", "space_group": "P4/mmm", "share_of_atoms": 0.5, "formation_energy_eV_per_atom": -0.441, "structure_is_by_analogy": true}, {"formula": "HfPdZn", "space_group": "Cmcm", "share_of_atoms": 0.375, "formation_energy_eV_per_atom": -0.584, "structure_is_from": "OQMD"}, {"formula": "HfZn2", "space_group": "Fd-3m", "share_of_atoms": 0.125, "formation_energy_eV_per_atom": -0.288, "structure_is_from": "the Materials Project"}], "energy_above_that_mixture_meV_per_atom": 72}, "notes_on_the_results": {"notes": ["No lower state came from starting with parallel or opposed spins."]}, "run_times": {"relaxation_and_ground_state": ["The learned potential PET-MAD, first guess at the structure, which DFT may not use (4 atoms): 10 s on 4 vCPUs (Intel Xeon).", "r²SCAN single point, 12 runs: from 7 s (4 atoms, 432 k-points, light settings) to 22 s (8 atoms, 256 k-points, spin-polarised, light settings) on 4 vCPUs (AMD EPYC), summing to 2.3 min.", "r²SCAN relaxation (4 atoms, 512 k-points, 6 steps): 15 s on 4 vCPUs (AMD EPYC).", "r²SCAN relaxation (4 atoms, 2,800 k-points, 5 steps): 14 s on 16 vCPUs (AMD EPYC).", "r²SCAN single point with band energies (4 atoms, 576 k-points, bands at 269 k-points): 11 s on 4 vCPUs (AMD EPYC).", "r²SCAN single point with density of states (4 atoms, 2,000 k-points): 20 s on 4 vCPUs (AMD EPYC).", "r²SCAN+SOC single point with density of states (4 atoms, 2,000 k-points): 11 s on 16 vCPUs (AMD EPYC).", "Together these used 20 vCPU-minutes."]}}